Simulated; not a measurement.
{"material": "TiPt₃ on 6H-SiC(000-1)", "family": "contacts to silicon carbide", "design": {"semiconductor": "6H-SiC", "face": "(000-1)", "contact": "TiPt3"}, "name": "TiPt₃ on 6H-SiC(000-1)", "semiconductor": "6H-SiC", "semiconductor_face": "(000-1)", "contact": "TiPt3", "contact_structure": "relaxed from COD 1539263", "contact_space_group": "Pm-3m", "spin": "none, so any magnetic order is left out", "terminating_element": null, "segregated_element": null, "method": "Periodic cells of alternating semiconductor and contact, each with two interfaces and its own orientation of the contact, which takes the strain. The learned potential PET-MAD chose each cell's endings and arrangement. Our DFT code then relaxed all but the semiconductor's middle in r²SCAN (PAW, 480 eV). A barrier joins r²SCAN's Fermi level to the bulk's HSE06 band edges through the electrostatic potential in that middle, with spin–orbit coupling in the valence edge. It is the named face's, and the interface energy is the mean of that face's and the opposite one's. The interface energy is against the bulk semiconductor and the strained contact, whose strain energy is the learned potential's, at the chemical potentials given, which are in the middle of any range that is left free, and against the pure element for any added atoms. That with no reservoir has each cell at the potentials that favour it least, of those that the two crystals allow. A relaxation has settled once its forces are under 0.12 eV/Å and the next step promises under 0.03 eV, or once they are under 0.35 eV/Å and two steps have gained under 0.03 eV.", "check_against_measurements": {"summary": "This method failed its comparison with measurements on such contacts. Against 8 published barriers of cleanly laid or reacted contacts on bare 6H-SiC, it was 0.39 eV off (root mean square), and 0.18 eV too high on average. Seven more, on oxygen-covered 3C-SiC, were 0.71 eV too low. Over all 15, the difference between two contacts was 0.51 eV off, which is worse than the 0.41 eV of predicting none, and had the right sign in only 12 of 23 pairs that differ by 0.2 eV or more. Most compounds, and interface energies, are unchecked. The calculated gaps are 0.11 to 0.14 eV under the measured ones in Hara's thesis (Kyoto University). So these values are this method's, and aren't known to be a real contact's.", "properties": {}}, "notes": ["on this polar face the barrier is rough, as the potential's slope in the semiconductor's middle is followed in a straight line to the face", "every interface is clean and at 0 K; the search lets the outer 3 to 4 Å of each crystal mix, which for a reactive metal can take up most or all of the contact, as that may be only 11 Å thick", "the search is short and can miss the lowest arrangement, and the barriers have no image lowering or band bending", "the k-mesh is shifted to leave out the zone's centre, so states at a band's very edge aren't sampled; a negative barrier means that the Fermi level lies in the band, and its size is rough", "VASP supplied the band edges' small steps from the k-mesh to the true extrema, and the spin–orbit shift", "the search could add or remove outer atoms, so the element that meets the contact needn't be the one that usually ends this face"], "electron_barrier_eV": 0.72, "hole_barrier_eV": 2.19, "hse06_band_gap_eV": 2.91, "interface_energy_J_per_m2": 0.96, "interface_energy_with_no_reservoir_J_per_m2": 2.11, "values_are": "means over the cells", "cells_without_a_result": 0, "barrier_standard_error_eV": 0.17, "barrier_standard_error_is": "from these cells' scatter", "chemical_potentials_against_the_elements_eV": {"Si": -0.36, "C": -0.36, "Ti": -1.84, "Pt": -0.61}, "cells": [{"contact_face": "(111)", "contact_strains_percent": [-3.9, -3.9], "area_angstrom2": 24.6, "formula": "C24Pt18Si29Ti4", "electron_barrier_eV": 0.41, "hole_barrier_eV": 2.5, "interface_energy_J_per_m2": 0.56, "rough_electron_barrier_at_the_opposite_face_eV": 1.6, "k_mesh": [6, 6, 1], "largest_force_eV_per_angstrom": 0.098, "relaxation_settled": true, "thickest_mixed_layer_angstrom": 1.1, "contact_atoms": 22, "contact_atoms_over_3.6_angstrom_from_the_semiconductors": 9, "structure_from_the_learned_potential": {"lattice_angstrom": [[4.615, 2.664, 0.0], [-4.615, 2.664, 0.0], [-3.07, -0.013, 36.445]], "species": ["Ti", "Pt", "Pt", "Pt", "Si", "Pt", "Pt", "Pt", "Si", "Si", "Si", "C", "C", "C", "Si", "Si", "Si", "C", "C", "C", "Si", "Si", "Si", "C", "C", "C", "Si", "Si", "Si", "C", "C", "C", "Si", "Si", "Si", "C", "C", "C", "Si", "Si", "Si", "C", "C", "C", "Si", "Si", "Si", "C", "C", "C", "Si", "Si", "Si", "C", "C", "C", "Si", "Si", "Si", "Pt", "Pt", "Pt", "Si", "Pt", "Pt", "Pt", "Ti", "Pt", "Pt", "Ti", "Pt", "Pt", "Pt", "Ti", "Pt"], "cartesian_positions_angstrom": [[-3.078, 3.564, -15.134], [-0.741, 4.898, -15.301], [-0.783, 2.257, -15.294], [1.526, 3.543, -15.3], [3.074, 3.562, -13.266], [-1.515, 3.948, -12.73], [0.419, 2.055, -12.726], [1.091, 4.68, -12.723], [-3.105, 1.811, -10.411], [0.046, 1.788, -10.412], [-1.549, 4.401, -10.413], [3.078, 3.555, -9.842], [0.002, 3.555, -9.738], [-3.075, 3.555, -9.713], [3.078, 3.554, -7.908], [0.001, 3.554, -7.861], [-3.076, 3.554, -7.85], [4.608, 2.669, -7.247], [1.546, 2.672, -7.246], [-1.536, 2.657, -7.246], [-1.538, 2.66, -5.353], [-0.006, 0.004, -5.353], [1.542, 2.669, -5.353], [1.537, 0.889, -4.721], [-1.539, 0.889, -4.713], [-0.001, 3.553, -4.72], [1.538, 0.888, -2.831], [-1.538, 0.888, -2.831], [0.0, 3.553, -2.831], [0.0, 1.776, -2.204], [1.538, 4.441, -2.204], [-1.538, 4.441, -2.204], [0.0, 1.776, -0.317], [1.538, 4.441, -0.317], [-1.538, 4.441, -0.317], [-1.538, 2.664, 0.307], [0.0, 0.0, 0.307], [1.538, 2.664, 0.307], [-1.538, 2.664, 2.2], [0.0, 0.0, 2.2], [1.538, 2.664, 2.2], [0.0, 1.776, 2.831], [1.538, 4.441, 2.831], [-1.538, 4.441, 2.831], [0.001, 1.77, 4.711], [1.542, 4.441, 4.712], [-1.542, 4.441, 4.711], [1.539, 0.886, 5.365], [-1.538, 0.886, 5.36], [0.0, 3.551, 5.324], [-0.002, 3.55, 7.183], [-1.539, 0.886, 7.246], [-3.077, 3.549, 7.256], [1.534, 2.67, 7.86], [-0.006, 5.319, 7.861], [-1.53, 2.661, 7.863], [1.223, 2.851, 9.71], [-1.214, 2.839, 9.712], [-0.008, 4.958, 9.712], [-2.752, 1.96, 11.288], [2.752, 1.961, 11.289], [-0.004, 1.398, 11.294], [0.0, 3.55, 12.396], [-3.762, 2.212, 14.175], [0.733, 2.173, 14.183], [-1.547, 3.631, 14.188], [-1.525, 0.895, 13.739], [-2.27, 2.229, 16.509], [-0.0, 0.865, 16.509], [0.009, 3.556, 16.5], [2.298, 2.246, 16.516], [3.85, 2.226, 18.846], [1.552, 3.563, 18.848], [1.546, 0.889, 18.723], [-0.757, 2.219, 18.846]]}, "structure_relaxed_in_r2scan": {"lattice_angstrom": [[4.615, 2.664, 0.0], [-4.615, 2.664, 0.0], [-3.076, -0.005, 36.406]], "species": ["Ti", "Pt", "Pt", "Pt", "Si", "Pt", "Pt", "Pt", "Si", "Si", "Si", "C", "C", "C", "Si", "Si", "Si", "C", "C", "C", "Si", "Si", "Si", "C", "C", "C", "Si", "Si", "Si", "C", "C", "C", "Si", "Si", "Si", "C", "C", "C", "Si", "Si", "Si", "C", "C", "C", "Si", "Si", "Si", "C", "C", "C", "Si", "Si", "Si", "C", "C", "C", "Si", "Si", "Si", "Pt", "Pt", "Pt", "Si", "Pt", "Pt", "Pt", "Ti", "Pt", "Pt", "Ti", "Pt", "Pt", "Pt", "Ti", "Pt"], "cartesian_positions_angstrom": [[-3.08, 3.559, -15.213], [-0.732, 4.893, -15.267], [-0.796, 2.256, -15.264], [1.522, 3.52, -15.26], [3.075, 3.563, -13.191], [-1.523, 3.935, -12.74], [0.438, 2.062, -12.744], [1.081, 4.696, -12.737], [-3.117, 1.807, -10.412], [0.045, 1.801, -10.414], [-1.542, 4.396, -10.413], [3.078, 3.556, -9.852], [0.0, 3.555, -9.712], [-3.076, 3.556, -9.718], [3.078, 3.555, -7.913], [0.001, 3.555, -7.853], [-3.076, 3.555, -7.856], [4.608, 2.672, -7.24], [1.548, 2.671, -7.24], [-1.538, 2.657, -7.24], [-1.539, 2.66, -5.353], [-0.006, 0.005, -5.353], [1.544, 2.669, -5.353], [1.538, 0.89, -4.716], [-1.539, 0.89, -4.707], [-0.0, 3.554, -4.716], [1.538, 0.888, -2.831], [-1.538, 0.888, -2.831], [0.0, 3.553, -2.831], [0.0, 1.776, -2.204], [1.538, 4.441, -2.204], [-1.538, 4.441, -2.204], [0.0, 1.776, -0.317], [1.538, 4.441, -0.317], [-1.538, 4.441, -0.317], [-1.538, 2.664, 0.307], [0.0, 0.0, 0.307], [1.538, 2.664, 0.307], [-1.538, 2.664, 2.2], [0.0, 0.0, 2.2], [1.538, 2.664, 2.2], [0.0, 1.776, 2.831], [1.538, 4.441, 2.831], [-1.538, 4.441, 2.831], [0.001, 1.77, 4.715], [1.542, 4.443, 4.715], [-1.543, 4.442, 4.715], [1.539, 0.887, 5.363], [-1.538, 0.887, 5.356], [0.0, 3.551, 5.323], [-0.001, 3.551, 7.186], [-1.538, 0.886, 7.249], [-3.076, 3.551, 7.26], [1.533, 2.672, 7.858], [-0.004, 5.319, 7.859], [-1.529, 2.663, 7.858], [1.229, 2.862, 9.709], [-1.209, 2.831, 9.708], [-0.016, 4.96, 9.71], [-2.764, 1.959, 11.281], [2.764, 1.952, 11.277], [0.001, 1.416, 11.282], [0.003, 3.554, 12.402], [-3.758, 2.206, 14.18], [0.737, 2.172, 14.178], [-1.54, 3.625, 14.19], [-1.523, 0.892, 13.762], [-2.274, 2.227, 16.518], [-0.001, 0.858, 16.508], [0.009, 3.552, 16.438], [2.292, 2.237, 16.522], [3.845, 2.223, 18.835], [1.546, 3.559, 18.837], [1.542, 0.889, 18.788], [-0.763, 2.22, 18.832]]}}, {"contact_face": "(100)", "contact_strains_percent": [-0.1, -3.9], "area_angstrom2": 73.8, "formula": "C81Pt53Si90Ti15", "electron_barrier_eV": 0.99, "hole_barrier_eV": 1.92, "interface_energy_J_per_m2": 1.08, "rough_electron_barrier_at_the_opposite_face_eV": 1.82, "k_mesh": [6, 2, 1], "largest_force_eV_per_angstrom": 0.113, "relaxation_settled": true, "thickest_mixed_layer_angstrom": 0.0, "contact_atoms": 68, "contact_atoms_over_3.6_angstrom_from_the_semiconductors": 47, "structure_from_the_learned_potential": {"lattice_angstrom": [[4.615, 2.664, 0.0], [-9.23, 10.658, 0.0], [-0.012, -1.436, 38.588]], "species": ["Pt", "Pt", "Pt", "Pt", "Pt", "Ti", "Ti", "Ti", "Ti", "Ti", "Pt", "Pt", "Pt", "Pt", "Pt", "Pt", "Pt", "Pt", "Pt", "Pt", "Si", "Si", "Si", "Si", "Si", "Si", "Si", "Si", "Si", "C", "C", "C", "C", "C", "C", "C", "C", "C", "Si", "Si", "Si", "Si", "Si", "Si", "Si", "Si", "Si", "C", "C", "C", "C", "C", "C", "C", "C", "C", "Si", "Si", "Si", "Si", "Si", "Si", "Si", "Si", "Si", "C", "C", "C", "C", "C", "C", "C", "C", "C", "Si", "Si", "Si", "Si", "Si", "Si", "Si", "Si", "Si", "C", "C", "C", "C", "C", "C", "C", "C", "C", "Si", "Si", "Si", "Si", "Si", "Si", "Si", "Si", "Si", "C", "C", "C", "C", "C", "C", "C", "C", "C", "Si", "Si", "Si", "Si", "Si", "Si", "Si", "Si", "Si", "C", "C", "C", "C", "C", "C", "C", "C", "C", "Si", "Si", "Si", "Si", "Si", "Si", "Si", "Si", "Si", "C", "C", "C", "C", "C", "C", "C", "C", "C", "Si", "Si", "Si", "Si", "Si", "Si", "Si", "Si", "Si", "C", "C", "C", "C", "C", "C", "C", "C", "C", "Si", "Si", "Si", "Si", "Si", "Si", "Si", "Si", "Si", "C", "C", "C", "C", "C", "C", "C", "C", "C", "Si", "Si", "Si", "Si", "Si", "Si", "Si", "Si", "Si", "Pt", "Pt", "Pt", "Pt", "Pt", "Pt", "Pt", "Pt", "Ti", "Pt", "Ti", "Ti", "Pt", "Pt", "Pt", "Pt", "Ti", "Ti", "Pt", "Pt", "Pt", "Pt", "Pt", "Pt", "Pt", "Pt", "Pt", "Pt", "Pt", "Pt", "Pt", "Pt", "Pt", "Ti", "Ti", "Ti", "Ti", "Ti", "Pt", "Pt", "Pt", "Pt", "Pt", "Pt", "Pt", "Pt", "Pt", "Pt"], "cartesian_positions_angstrom": [[1.122, 2.472, -14.737], [-2.617, 3.494, -14.744], [-4.462, 12.032, -14.722], [-1.649, 7.231, -14.731], [-5.344, 8.297, -14.716], [-3.035, 9.633, -14.602], [-3.957, 5.913, -14.6], [-6.77, 10.694, -14.598], [-0.312, 4.824, -14.614], [3.452, 3.805, -14.559], [1.539, 4.315, -12.748], [2.928, 1.888, -12.742], [0.21, 6.773, -12.732], [-4.813, 10.16, -12.725], [-1.296, 9.126, -12.699], [-3.53, 7.669, -12.695], [-7.177, 8.935, -12.688], [-2.034, 5.343, -12.69], [0.591, 0.597, -12.65], [-0.75, 2.938, -12.652], [-0.009, 1.772, -10.463], [-1.569, 4.444, -10.449], [-7.703, 9.744, -10.444], [-3.09, 7.122, -10.416], [-1.532, 9.752, -10.413], [1.544, 4.448, -10.403], [-6.147, 12.44, -10.401], [-4.629, 9.785, -10.402], [0.005, 7.089, -10.401], [-0.008, 3.56, -9.785], [-7.69, 11.539, -9.783], [-1.551, 6.231, -9.765], [-6.149, 8.867, -9.763], [3.082, 3.56, -9.764], [-3.086, 8.899, -9.756], [-4.606, 6.205, -9.756], [-4.618, 11.558, -9.749], [-3.07, 3.55, -9.748], [-0.002, 3.554, -7.884], [-7.693, 11.545, -7.883], [3.081, 3.557, -7.877], [-1.541, 6.22, -7.873], [-6.154, 8.88, -7.872], [-3.078, 8.886, -7.867], [-4.614, 11.551, -7.868], [-4.613, 6.216, -7.868], [-3.072, 3.553, -7.868], [1.538, 2.666, -7.26], [-0.0, 5.33, -7.252], [-6.154, 10.658, -7.252], [-1.54, 7.996, -7.246], [-4.615, 7.993, -7.246], [-1.535, 2.665, -7.247], [0.001, 0.004, -7.247], [-3.078, 10.661, -7.243], [-3.075, 5.329, -7.243], [-6.154, 10.659, -5.355], [-4.614, 7.994, -5.352], [-3.076, 10.659, -5.351], [-3.075, 5.33, -5.351], [-1.538, 7.994, -5.352], [-1.536, 2.666, -5.354], [0.0, 5.329, -5.356], [0.001, 0.002, -5.354], [1.539, 2.666, -5.359], [1.539, 0.89, -4.72], [-6.153, 8.882, -4.719], [-4.616, 11.547, -4.72], [-4.615, 6.217, -4.718], [-3.077, 8.882, -4.718], [1.538, 6.217, -4.72], [-1.537, 6.218, -4.719], [3.076, 3.553, -4.721], [0.002, 3.552, -4.72], [1.538, 0.888, -2.831], [-6.153, 8.882, -2.831], [-4.615, 11.546, -2.831], [-4.615, 6.217, -2.831], [-3.077, 8.882, -2.831], [1.538, 6.217, -2.831], [-1.538, 6.217, -2.831], [3.077, 3.553, -2.831], [0.0, 3.553, -2.831], [0.0, 1.776, -2.204], [-7.692, 9.77, -2.204], [-6.153, 12.434, -2.204], [-1.538, 9.77, -2.204], [-4.615, 9.77, -2.204], [0.0, 7.105, -2.204], [-3.077, 7.105, -2.204], [1.538, 4.441, -2.204], [-1.538, 4.441, -2.204], [0.0, 1.776, -0.317], [-7.692, 9.77, -0.317], [-6.153, 12.434, -0.317], [-1.538, 9.77, -0.317], [-4.615, 9.77, -0.317], [0.0, 7.105, -0.317], [-3.077, 7.105, -0.317], [1.538, 4.441, -0.317], [-1.538, 4.441, -0.317], [-6.153, 10.658, 0.307], [-4.615, 7.993, 0.307], [-3.077, 10.658, 0.307], [-3.077, 5.329, 0.307], [-1.538, 7.993, 0.307], [-1.538, 2.664, 0.307], [0.0, 5.329, 0.307], [0.0, 0.0, 0.307], [1.538, 2.664, 0.307], [-6.153, 10.658, 2.2], [-4.615, 7.993, 2.2], [-3.077, 10.658, 2.2], [-3.077, 5.329, 2.2], [-1.538, 7.993, 2.2], [-1.538, 2.664, 2.2], [0.0, 5.329, 2.2], [0.0, 0.0, 2.2], [1.538, 2.664, 2.2], [0.0, 1.776, 2.831], [-7.692, 9.77, 2.831], [-6.153, 12.434, 2.831], [-1.538, 9.77, 2.831], [-4.615, 9.77, 2.831], [0.0, 7.105, 2.831], [-3.077, 7.105, 2.831], [1.538, 4.441, 2.831], [-1.538, 4.441, 2.831], [0.003, 1.771, 4.711], [-7.689, 9.764, 4.721], [-6.149, 12.427, 4.715], [-1.541, 9.769, 4.726], [-4.616, 9.764, 4.726], [-0.003, 7.109, 4.715], [-3.079, 7.107, 4.721], [1.541, 4.44, 4.708], [-1.54, 4.443, 4.711], [1.542, 0.883, 5.346], [-6.154, 8.878, 5.369], [-4.611, 11.54, 5.356], [-4.617, 6.22, 5.357], [-3.078, 8.88, 5.369], [1.535, 6.218, 5.335], [-1.54, 6.219, 5.346], [3.078, 3.545, 5.335], [0.002, 3.552, 5.324], [-0.002, 3.548, 7.194], [3.074, 3.539, 7.21], [1.527, 6.217, 7.211], [1.542, 0.881, 7.227], [-1.54, 6.219, 7.228], [-4.606, 11.539, 7.243], [-4.615, 6.223, 7.244], [-6.151, 8.88, 7.263], [-3.075, 8.879, 7.263], [-1.54, 2.66, 7.797], [1.524, 2.659, 7.841], [-0.01, 5.315, 7.843], [-9.227, 10.653, 7.856], [-3.076, 5.328, 7.857], [-6.146, 10.663, 7.885], [-1.528, 7.992, 7.886], [-3.074, 10.652, 7.908], [-4.616, 7.993, 7.909], [-1.55, 2.654, 9.653], [1.508, 2.657, 9.726], [-0.019, 5.301, 9.729], [-0.0, 0.001, 9.742], [-3.073, 5.321, 9.743], [-6.139, 10.679, 9.779], [-1.51, 7.989, 9.782], [-3.065, 10.657, 9.815], [-4.606, 7.997, 9.817], [3.051, 3.548, 10.291], [1.525, 6.191, 10.291], [1.535, 0.903, 10.385], [-0.041, 3.525, 10.383], [-1.526, 6.2, 10.39], [-6.151, 8.914, 10.44], [-4.603, 11.57, 10.442], [-3.044, 8.862, 10.441], [-4.584, 6.207, 10.443], [1.654, 5.824, 12.107], [2.801, 3.843, 12.106], [-7.674, 11.354, 12.26], [-1.704, 6.324, 12.266], [-6.444, 9.161, 12.306], [-0.298, 3.38, 12.282], [-2.982, 8.49, 12.308], [-4.31, 11.826, 12.314], [-4.217, 6.33, 12.316], [-0.338, 0.512, 13.681], [-4.887, 8.175, 13.726], [1.449, 2.648, 13.685], [-0.064, 5.257, 13.684], [-2.793, 4.756, 13.696], [-3.049, 10.328, 13.739], [-5.917, 11.08, 13.82], [-1.057, 7.989, 13.822], [-0.383, 3.334, 15.725], [2.002, 4.749, 15.686], [-6.738, 9.23, 15.859], [-3.091, 8.22, 15.865], [-1.709, 5.952, 15.887], [1.199, 0.908, 15.893], [-5.4, 6.894, 16.041], [-4.432, 10.574, 16.044], [3.426, 2.273, 16.008], [0.59, 7.191, 16.011], [-3.982, 12.476, 17.943], [-4.914, 8.73, 17.98], [-2.126, 3.93, 17.777], [1.537, 2.894, 17.796], [-1.219, 7.672, 17.968], [-0.759, 1.557, 17.776], [-6.291, 11.132, 17.966], [-3.516, 6.336, 17.936], [0.176, 5.254, 17.804], [-2.609, 10.065, 17.987], [1.06, 1.044, 19.876], [-4.448, 10.61, 19.943], [-1.666, 5.76, 19.877], [2.026, 4.743, 19.82], [-5.361, 6.862, 19.944], [3.387, 2.34, 19.898], [-6.748, 9.262, 19.974], [0.626, 7.12, 19.893], [-0.287, 3.406, 19.934], [-3.066, 8.21, 19.971], [-3.99, 12.484, 21.897], [-4.913, 8.735, 21.912], [-2.142, 3.926, 21.868], [1.55, 2.885, 21.847], [-1.198, 7.652, 21.89], [-0.762, 1.55, 21.87], [-6.302, 11.153, 21.879], [-3.507, 6.325, 21.892], [0.172, 5.257, 21.849], [-2.602, 10.061, 21.92]]}, "structure_relaxed_in_r2scan": {"lattice_angstrom": [[4.615, 2.664, 0.0], [-9.23, 10.658, 0.0], [0.03, -1.42, 38.615]], "species": ["Pt", "Pt", "Pt", "Pt", "Pt", "Ti", "Ti", "Ti", "Ti", "Ti", "Pt", "Pt", "Pt", "Pt", "Pt", "Pt", "Pt", "Pt", "Pt", "Pt", "Si", "Si", "Si", "Si", "Si", "Si", "Si", "Si", "Si", "C", "C", "C", "C", "C", "C", "C", "C", "C", "Si", "Si", "Si", "Si", "Si", "Si", "Si", "Si", "Si", "C", "C", "C", "C", "C", "C", "C", "C", "C", "Si", "Si", "Si", "Si", "Si", "Si", "Si", "Si", "Si", "C", "C", "C", "C", "C", "C", "C", "C", "C", "Si", "Si", "Si", "Si", "Si", "Si", "Si", "Si", "Si", "C", "C", "C", "C", "C", "C", "C", "C", "C", "Si", "Si", "Si", "Si", "Si", "Si", "Si", "Si", "Si", "C", "C", "C", "C", "C", "C", "C", "C", "C", "Si", "Si", "Si", "Si", "Si", "Si", "Si", "Si", "Si", "C", "C", "C", "C", "C", "C", "C", "C", "C", "Si", "Si", "Si", "Si", "Si", "Si", "Si", "Si", "Si", "C", "C", "C", "C", "C", "C", "C", "C", "C", "Si", "Si", "Si", "Si", "Si", "Si", "Si", "Si", "Si", "C", "C", "C", "C", "C", "C", "C", "C", "C", "Si", "Si", "Si", "Si", "Si", "Si", "Si", "Si", "Si", "C", "C", "C", "C", "C", "C", "C", "C", "C", "Si", "Si", "Si", "Si", "Si", "Si", "Si", "Si", "Si", "Pt", "Pt", "Pt", "Pt", "Pt", "Pt", "Pt", "Pt", "Ti", "Pt", "Ti", "Ti", "Pt", "Pt", "Pt", "Pt", "Ti", "Ti", "Pt", "Pt", "Pt", "Pt", "Pt", "Pt", "Pt", "Pt", "Pt", "Pt", "Pt", "Pt", "Pt", "Pt", "Pt", "Ti", "Ti", "Ti", "Ti", "Ti", "Pt", "Pt", "Pt", "Pt", "Pt", "Pt", "Pt", "Pt", "Pt", "Pt"], "cartesian_positions_angstrom": [[1.11, 2.462, -14.775], [-2.633, 3.476, -14.778], [-4.483, 12.027, -14.76], [-1.674, 7.222, -14.759], [-5.364, 8.28, -14.747], [-3.064, 9.623, -14.578], [-3.981, 5.89, -14.581], [-6.783, 10.685, -14.586], [-0.324, 4.814, -14.594], [3.422, 3.786, -14.545], [1.521, 4.289, -12.748], [2.9, 1.879, -12.746], [0.187, 6.756, -12.743], [-4.84, 10.144, -12.74], [-1.311, 9.111, -12.707], [-3.549, 7.66, -12.706], [-7.204, 8.916, -12.7], [-2.062, 5.329, -12.694], [0.562, 0.587, -12.651], [-0.773, 2.918, -12.657], [-0.007, 1.77, -10.452], [-1.564, 4.451, -10.446], [-7.694, 9.744, -10.442], [-3.087, 7.129, -10.411], [-1.522, 9.749, -10.409], [1.555, 4.449, -10.395], [-6.14, 12.447, -10.395], [-4.614, 9.785, -10.403], [0.013, 7.1, -10.401], [0.0, 3.563, -9.784], [-7.681, 11.54, -9.78], [-1.542, 6.238, -9.766], [-6.137, 8.868, -9.766], [3.087, 3.56, -9.744], [-3.076, 8.902, -9.743], [-4.598, 6.209, -9.742], [-4.612, 11.559, -9.75], [-3.066, 3.551, -9.748], [-0.002, 3.554, -7.881], [-7.691, 11.544, -7.88], [3.083, 3.557, -7.866], [-1.54, 6.223, -7.873], [-6.148, 8.878, -7.873], [-3.076, 8.888, -7.862], [-4.611, 11.552, -7.868], [-4.609, 6.215, -7.861], [-3.07, 3.554, -7.868], [1.54, 2.666, -7.252], [0.001, 5.331, -7.249], [-6.151, 10.658, -7.248], [-1.537, 7.997, -7.236], [-4.611, 7.993, -7.236], [-1.534, 2.667, -7.238], [0.004, 0.004, -7.238], [-3.074, 10.663, -7.237], [-3.071, 5.329, -7.236], [-6.153, 10.658, -5.354], [-4.614, 7.994, -5.348], [-3.075, 10.66, -5.349], [-3.074, 5.329, -5.349], [-1.537, 7.994, -5.348], [-1.536, 2.666, -5.35], [0.001, 5.329, -5.354], [0.002, 0.002, -5.35], [1.539, 2.665, -5.356], [1.54, 0.89, -4.716], [-6.152, 8.883, -4.714], [-4.615, 11.547, -4.716], [-4.613, 6.218, -4.714], [-3.076, 8.883, -4.714], [1.539, 6.216, -4.716], [-1.536, 6.217, -4.714], [3.077, 3.553, -4.716], [0.002, 3.553, -4.716], [1.538, 0.888, -2.831], [-6.153, 8.882, -2.831], [-4.615, 11.546, -2.831], [-4.615, 6.217, -2.831], [-3.077, 8.882, -2.831], [1.538, 6.217, -2.831], [-1.538, 6.217, -2.831], [3.077, 3.553, -2.831], [0.0, 3.553, -2.831], [0.0, 1.776, -2.204], [-7.692, 9.77, -2.204], [-6.153, 12.434, -2.204], [-1.538, 9.77, -2.204], [-4.615, 9.77, -2.204], [0.0, 7.105, -2.204], [-3.077, 7.105, -2.204], [1.538, 4.441, -2.204], [-1.538, 4.441, -2.204], [0.0, 1.776, -0.317], [-7.692, 9.77, -0.317], [-6.153, 12.434, -0.317], [-1.538, 9.77, -0.317], [-4.615, 9.77, -0.317], [0.0, 7.105, -0.317], [-3.077, 7.105, -0.317], [1.538, 4.441, -0.317], [-1.538, 4.441, -0.317], [-6.153, 10.658, 0.307], [-4.615, 7.993, 0.307], [-3.077, 10.658, 0.307], [-3.077, 5.329, 0.307], [-1.538, 7.993, 0.307], [-1.538, 2.664, 0.307], [0.0, 5.329, 0.307], [0.0, 0.0, 0.307], [1.538, 2.664, 0.307], [-6.153, 10.658, 2.2], [-4.615, 7.993, 2.2], [-3.077, 10.658, 2.2], [-3.077, 5.329, 2.2], [-1.538, 7.993, 2.2], [-1.538, 2.664, 2.2], [0.0, 5.329, 2.2], [0.0, 0.0, 2.2], [1.538, 2.664, 2.2], [0.0, 1.776, 2.831], [-7.692, 9.77, 2.831], [-6.153, 12.434, 2.831], [-1.538, 9.77, 2.831], [-4.615, 9.77, 2.831], [0.0, 7.105, 2.831], [-3.077, 7.105, 2.831], [1.538, 4.441, 2.831], [-1.538, 4.441, 2.831], [-0.001, 1.772, 4.71], [-7.692, 9.764, 4.719], [-6.153, 12.428, 4.714], [-1.544, 9.77, 4.723], [-4.619, 9.765, 4.723], [-0.006, 7.109, 4.714], [-3.082, 7.109, 4.719], [1.537, 4.441, 4.707], [-1.543, 4.443, 4.71], [1.538, 0.883, 5.344], [-6.158, 8.879, 5.367], [-4.615, 11.54, 5.354], [-4.621, 6.221, 5.354], [-3.082, 8.881, 5.366], [1.53, 6.219, 5.336], [-1.544, 6.221, 5.344], [3.074, 3.546, 5.336], [-0.002, 3.553, 5.325], [-0.009, 3.549, 7.195], [3.067, 3.54, 7.213], [1.521, 6.217, 7.213], [1.533, 0.882, 7.226], [-1.547, 6.218, 7.226], [-4.613, 11.538, 7.242], [-4.622, 6.225, 7.242], [-6.158, 8.88, 7.262], [-3.081, 8.881, 7.262], [-1.546, 2.661, 7.8], [1.516, 2.659, 7.84], [-0.018, 5.315, 7.841], [-9.235, 10.652, 7.852], [-3.086, 5.33, 7.852], [-6.154, 10.664, 7.878], [-1.534, 7.992, 7.878], [-3.08, 10.654, 7.906], [-4.622, 7.995, 7.907], [-1.563, 2.653, 9.657], [1.497, 2.655, 9.728], [-0.031, 5.302, 9.729], [-0.01, -0.006, 9.738], [-3.089, 5.328, 9.737], [-6.152, 10.677, 9.775], [-1.523, 7.99, 9.775], [-3.074, 10.658, 9.818], [-4.616, 8.0, 9.818], [3.042, 3.544, 10.285], [1.511, 6.196, 10.285], [1.521, 0.9, 10.38], [-0.05, 3.527, 10.392], [-1.539, 6.202, 10.38], [-6.162, 8.918, 10.441], [-4.616, 11.567, 10.441], [-3.052, 8.861, 10.441], [-4.599, 6.21, 10.441], [1.64, 5.815, 12.089], [2.773, 3.845, 12.088], [-7.689, 11.308, 12.244], [-1.747, 6.346, 12.243], [-6.452, 9.168, 12.309], [-0.235, 3.423, 12.31], [-2.981, 8.486, 12.309], [-4.308, 11.818, 12.319], [-4.229, 6.353, 12.319], [-0.348, 0.638, 13.694], [-4.886, 8.204, 13.726], [1.517, 2.614, 13.699], [-0.059, 5.345, 13.697], [-2.704, 4.719, 13.694], [-3.033, 10.323, 13.729], [-5.94, 11.107, 13.808], [-1.045, 7.962, 13.809], [-0.331, 3.372, 15.787], [2.015, 4.726, 15.7], [-6.715, 9.226, 15.867], [-3.066, 8.238, 15.867], [-1.684, 5.928, 15.893], [1.208, 0.918, 15.893], [-5.348, 6.886, 16.028], [-4.412, 10.59, 16.029], [3.477, 2.265, 15.954], [0.614, 7.222, 15.954], [-3.952, 12.473, 17.921], [-4.886, 8.735, 17.959], [-2.107, 3.925, 17.766], [1.566, 2.891, 17.801], [-1.186, 7.667, 17.955], [-0.74, 1.562, 17.764], [-6.269, 11.141, 17.956], [-3.49, 6.344, 17.923], [0.2, 5.253, 17.805], [-2.578, 10.067, 17.956], [1.069, 1.042, 19.866], [-4.419, 10.613, 19.93], [-1.644, 5.757, 19.869], [2.054, 4.752, 19.828], [-5.342, 6.864, 19.933], [3.41, 2.345, 19.917], [-6.726, 9.273, 19.973], [0.65, 7.129, 19.921], [-0.262, 3.412, 19.911], [-3.038, 8.206, 19.971], [-3.967, 12.485, 21.895], [-4.894, 8.739, 21.902], [-2.114, 3.928, 21.87], [1.57, 2.889, 21.83], [-1.177, 7.651, 21.881], [-0.738, 1.553, 21.879], [-6.28, 11.16, 21.859], [-3.488, 6.327, 21.884], [0.195, 5.26, 21.847], [-2.58, 10.062, 21.913]]}}, {"contact_face": "(110)", "contact_strains_percent": [4.6, -3.9], "area_angstrom2": 65.6, "formula": "C64Pt42Si72Ti12", "electron_barrier_eV": 0.76, "hole_barrier_eV": 2.15, "interface_energy_J_per_m2": 1.24, "rough_electron_barrier_at_the_opposite_face_eV": 1.9, "k_mesh": [6, 2, 1], "largest_force_eV_per_angstrom": 0.064, "relaxation_settled": true, "thickest_mixed_layer_angstrom": 0.0, "contact_atoms": 54, "contact_atoms_over_3.6_angstrom_from_the_semiconductors": 33, "structure_from_the_learned_potential": {"lattice_angstrom": [[4.615, 2.664, 0.0], [-6.153, 10.658, 0.0], [0.291, 0.055, 35.007]], "species": ["Pt", "Pt", "Pt", "Pt", "Pt", "Pt", "Pt", "Pt", "Pt", "Ti", "Ti", "Ti", "Pt", "Pt", "Pt", "Pt", "Pt", "Pt", "Si", "Si", "Si", "Si", "Si", "Si", "Si", "Si", "C", "C", "C", "C", "C", "C", "C", "C", "Si", "Si", "Si", "Si", "Si", "Si", "Si", "Si", "C", "C", "C", "C", "C", "C", "C", "C", "Si", "Si", "Si", "Si", "Si", "Si", "Si", "Si", "C", "C", "C", "C", "C", "C", "C", "C", "Si", "Si", "Si", "Si", "Si", "Si", "Si", "Si", "C", "C", "C", "C", "C", "C", "C", "C", "Si", "Si", "Si", "Si", "Si", "Si", "Si", "Si", "C", "C", "C", "C", "C", "C", "C", "C", "Si", "Si", "Si", "Si", "Si", "Si", "Si", "Si", "C", "C", "C", "C", "C", "C", "C", "C", "Si", "Si", "Si", "Si", "Si", "Si", "Si", "Si", "C", "C", "C", "C", "C", "C", "C", "C", "Si", "Si", "Si", "Si", "Si", "Si", "Si", "Si", "C", "C", "C", "C", "C", "C", "C", "C", "Si", "Si", "Si", "Si", "Si", "Si", "Si", "Si", "Pt", "Pt", "Pt", "Pt", "Pt", "Pt", "Pt", "Pt", "Ti", "Pt", "Ti", "Ti", "Pt", "Pt", "Pt", "Pt", "Pt", "Pt", "Ti", "Ti", "Ti", "Pt", "Pt", "Pt", "Pt", "Pt", "Pt", "Pt", "Pt", "Pt", "Ti", "Ti", "Ti", "Pt", "Pt", "Pt"], "cartesian_positions_angstrom": [[0.32, 6.442, -15.446], [-1.972, 5.086, -15.449], [-1.746, 9.978, -15.414], [0.083, 1.565, -15.422], [-4.076, 8.675, -15.341], [2.409, 2.875, -15.347], [-1.922, 7.499, -14.063], [0.253, 4.027, -14.049], [-3.913, 11.105, -13.96], [2.52, 5.362, -13.774], [0.424, 8.852, -13.763], [-1.594, 12.421, -13.713], [-1.677, 9.96, -12.694], [0.279, 6.521, -12.696], [0.003, 1.569, -12.687], [-1.924, 5.018, -12.68], [-3.964, 8.655, -12.51], [2.289, 2.892, -12.502], [0.025, 7.074, -10.448], [-1.578, 4.465, -10.444], [1.585, 4.341, -10.438], [-3.127, 7.192, -10.442], [-4.581, 9.706, -10.416], [3.038, 1.85, -10.418], [-1.551, 9.792, -10.396], [-0.022, 1.744, -10.386], [-0.016, 3.555, -9.812], [0.004, 8.877, -9.808], [-4.605, 11.519, -9.797], [-1.567, 6.258, -9.799], [-1.561, 11.582, -9.783], [1.552, 6.163, -9.783], [-3.057, 8.902, -9.671], [3.09, 3.556, -9.645], [0.004, 8.88, -7.9], [-0.005, 3.558, -7.899], [-1.548, 6.232, -7.899], [-4.609, 11.538, -7.886], [1.544, 6.2, -7.892], [-1.545, 11.562, -7.882], [-3.07, 8.886, -7.824], [3.08, 3.557, -7.81], [1.538, 7.988, -7.271], [-0.008, 5.332, -7.269], [-0.008, 10.656, -7.253], [1.527, 2.66, -7.25], [-1.527, 7.994, -7.24], [-3.074, 10.67, -7.234], [-1.534, 2.676, -7.233], [-6.141, 10.658, -7.229], [-4.618, 7.99, -5.355], [-3.075, 10.665, -5.346], [-3.076, 5.328, -5.366], [-1.531, 7.992, -5.35], [-1.537, 2.673, -5.347], [-0.001, 5.33, -5.365], [0.007, -0.0, -5.343], [1.532, 2.664, -5.353], [-1.535, 11.546, -4.713], [1.54, 0.891, -4.711], [0.004, 8.88, -4.719], [-3.076, 8.881, -4.722], [1.535, 6.219, -4.722], [-1.538, 6.214, -4.722], [3.076, 3.553, -4.72], [0.0, 3.557, -4.716], [-1.538, 11.546, -2.831], [1.538, 0.888, -2.831], [0.0, 8.882, -2.831], [-3.077, 8.882, -2.831], [1.538, 6.217, -2.831], [-1.538, 6.217, -2.831], [3.077, 3.553, -2.831], [0.0, 3.553, -2.831], [-3.077, 12.434, -2.204], [0.0, 1.776, -2.204], [-1.538, 9.77, -2.204], [-4.615, 9.77, -2.204], [0.0, 7.105, -2.204], [-3.077, 7.105, -2.204], [1.538, 4.441, -2.204], [-1.538, 4.441, -2.204], [-3.077, 12.434, -0.317], [0.0, 1.776, -0.317], [-1.538, 9.77, -0.317], [-4.615, 9.77, -0.317], [0.0, 7.105, -0.317], [-3.077, 7.105, -0.317], [1.538, 4.441, -0.317], [-1.538, 4.441, -0.317], [-4.615, 7.993, 0.307], [-3.077, 10.658, 0.307], [-3.077, 5.329, 0.307], [-1.538, 7.993, 0.307], [-1.538, 2.664, 0.307], [0.0, 5.329, 0.307], [0.0, 0.0, 0.307], [1.538, 2.664, 0.307], [-4.615, 7.993, 2.2], [-3.077, 10.658, 2.2], [-3.077, 5.329, 2.2], [-1.538, 7.993, 2.2], [-1.538, 2.664, 2.2], [0.0, 5.329, 2.2], [0.0, 0.0, 2.2], [1.538, 2.664, 2.2], [-3.077, 12.434, 2.831], [0.0, 1.776, 2.831], [-1.538, 9.77, 2.831], [-4.615, 9.77, 2.831], [0.0, 7.105, 2.831], [-3.077, 7.105, 2.831], [1.538, 4.441, 2.831], [-1.538, 4.441, 2.831], [-3.073, 12.434, 4.719], [0.0, 1.772, 4.711], [-1.542, 9.772, 4.71], [-4.614, 9.767, 4.724], [0.001, 7.097, 4.706], [-3.076, 7.108, 4.718], [1.54, 4.432, 4.713], [-1.542, 4.444, 4.711], [-1.541, 11.542, 5.365], [1.543, 0.888, 5.35], [-0.01, 8.872, 5.321], [-3.067, 8.886, 5.37], [1.543, 6.206, 5.338], [-1.538, 6.228, 5.359], [3.083, 3.552, 5.363], [-0.011, 3.547, 5.33], [-0.01, 8.856, 7.186], [-0.018, 3.548, 7.201], [1.546, 6.198, 7.215], [1.545, 0.895, 7.232], [-1.54, 11.536, 7.258], [-1.541, 6.225, 7.25], [-3.066, 8.894, 7.264], [3.087, 3.55, 7.257], [1.531, 7.964, 7.789], [-4.604, 7.974, 7.807], [-0.004, 5.323, 7.821], [1.521, 2.68, 7.83], [-6.134, 10.646, 7.871], [-3.081, 10.668, 7.925], [-1.539, 2.665, 7.914], [-1.541, 8.002, 7.955], [0.217, 10.2, 9.579], [-3.222, 5.56, 9.62], [0.181, 5.062, 9.654], [1.389, 3.037, 9.662], [-5.823, 10.613, 9.733], [-3.403, 10.743, 9.822], [2.954, 5.322, 9.838], [-1.436, 8.137, 9.929], [3.011, 2.16, 11.028], [-1.666, 4.712, 11.112], [0.211, 6.827, 11.142], [-1.428, 10.257, 11.219], [0.08, 1.786, 11.207], [-3.574, 8.744, 11.332], [0.744, 8.986, 12.801], [2.675, 5.295, 12.836], [-1.629, 7.665, 12.826], [-1.19, 12.498, 12.869], [0.516, 4.049, 12.817], [-3.621, 11.092, 12.938], [2.677, 2.873, 14.026], [-1.7, 5.144, 13.977], [0.555, 6.513, 13.999], [0.344, 1.631, 14.037], [-1.434, 10.05, 14.098], [-3.718, 8.704, 14.162], [2.768, 5.377, 15.497], [0.755, 8.911, 15.517], [-1.302, 12.508, 15.544], [0.47, 4.045, 15.43], [-1.556, 7.595, 15.486], [-3.597, 11.168, 15.54], [0.347, 1.605, 16.824], [-1.701, 5.151, 16.792], [-3.733, 8.721, 16.908], [2.65, 2.959, 16.857], [0.621, 6.478, 16.806], [-1.411, 10.042, 16.855], [0.496, 4.039, 18.339], [-1.576, 7.609, 18.328], [-3.626, 11.152, 18.388], [2.797, 5.377, 18.237], [0.746, 8.933, 18.255], [-1.32, 12.491, 18.272]]}, "structure_relaxed_in_r2scan": {"lattice_angstrom": [[4.615, 2.664, 0.0], [-6.153, 10.658, 0.0], [0.325, 0.064, 34.962]], "species": ["Pt", "Pt", "Pt", "Pt", "Pt", "Pt", "Pt", "Pt", "Pt", "Ti", "Ti", "Ti", "Pt", "Pt", "Pt", "Pt", "Pt", "Pt", "Si", "Si", "Si", "Si", "Si", "Si", "Si", "Si", "C", "C", "C", "C", "C", "C", "C", "C", "Si", "Si", "Si", "Si", "Si", "Si", "Si", "Si", "C", "C", "C", "C", "C", "C", "C", "C", "Si", "Si", "Si", "Si", "Si", "Si", "Si", "Si", "C", "C", "C", "C", "C", "C", "C", "C", "Si", "Si", "Si", "Si", "Si", "Si", "Si", "Si", "C", "C", "C", "C", "C", "C", "C", "C", "Si", "Si", "Si", "Si", "Si", "Si", "Si", "Si", "C", "C", "C", "C", "C", "C", "C", "C", "Si", "Si", "Si", "Si", "Si", "Si", "Si", "Si", "C", "C", "C", "C", "C", "C", "C", "C", "Si", "Si", "Si", "Si", "Si", "Si", "Si", "Si", "C", "C", "C", "C", "C", "C", "C", "C", "Si", "Si", "Si", "Si", "Si", "Si", "Si", "Si", "C", "C", "C", "C", "C", "C", "C", "C", "Si", "Si", "Si", "Si", "Si", "Si", "Si", "Si", "Pt", "Pt", "Pt", "Pt", "Pt", "Pt", "Pt", "Pt", "Ti", "Pt", "Ti", "Ti", "Pt", "Pt", "Pt", "Pt", "Pt", "Pt", "Ti", "Ti", "Ti", "Pt", "Pt", "Pt", "Pt", "Pt", "Pt", "Pt", "Pt", "Pt", "Ti", "Ti", "Ti", "Pt", "Pt", "Pt"], "cartesian_positions_angstrom": [[0.291, 6.443, -15.441], [-2.0, 5.077, -15.434], [-1.768, 9.982, -15.438], [0.053, 1.574, -15.432], [-4.099, 8.681, -15.354], [2.384, 2.888, -15.33], [-1.942, 7.509, -14.062], [0.21, 4.019, -14.032], [-3.937, 11.11, -13.973], [2.47, 5.355, -13.674], [0.405, 8.868, -13.731], [-1.616, 12.401, -13.66], [-1.697, 9.956, -12.711], [0.251, 6.535, -12.693], [-0.033, 1.551, -12.703], [-1.95, 5.014, -12.664], [-4.001, 8.673, -12.53], [2.252, 2.884, -12.504], [0.032, 7.067, -10.428], [-1.567, 4.465, -10.425], [1.595, 4.345, -10.425], [-3.116, 7.171, -10.442], [-4.583, 9.709, -10.412], [3.041, 1.855, -10.408], [-1.546, 9.792, -10.402], [-0.01, 1.749, -10.389], [-0.006, 3.553, -9.805], [0.007, 8.874, -9.807], [-4.601, 11.52, -9.793], [-1.556, 6.253, -9.784], [-1.558, 11.581, -9.784], [1.564, 6.161, -9.773], [-3.049, 8.896, -9.688], [3.106, 3.562, -9.643], [0.008, 8.877, -7.899], [-0.001, 3.556, -7.892], [-1.544, 6.231, -7.889], [-4.605, 11.536, -7.883], [1.552, 6.194, -7.883], [-1.543, 11.563, -7.882], [-3.063, 8.885, -7.835], [3.089, 3.558, -7.81], [1.542, 7.986, -7.263], [-0.002, 5.33, -7.258], [-0.002, 10.656, -7.254], [1.534, 2.66, -7.243], [-1.525, 7.994, -7.233], [-3.069, 10.666, -7.231], [-1.528, 2.673, -7.219], [-6.137, 10.658, -7.22], [-4.616, 7.99, -5.357], [-3.073, 10.662, -5.346], [-3.075, 5.327, -5.364], [-1.53, 7.992, -5.35], [-1.534, 2.671, -5.342], [-0.0, 5.33, -5.361], [0.009, -0.002, -5.341], [1.534, 2.662, -5.351], [-1.534, 11.544, -4.709], [1.542, 0.889, -4.707], [0.005, 8.881, -4.715], [-3.075, 8.88, -4.718], [1.537, 6.218, -4.716], [-1.538, 6.215, -4.718], [3.078, 3.552, -4.715], [0.003, 3.557, -4.711], [-1.538, 11.546, -2.831], [1.538, 0.888, -2.831], [0.0, 8.882, -2.831], [-3.077, 8.882, -2.831], [1.538, 6.217, -2.831], [-1.538, 6.217, -2.831], [3.077, 3.553, -2.831], [0.0, 3.553, -2.831], [-3.077, 12.434, -2.204], [0.0, 1.776, -2.204], [-1.538, 9.77, -2.204], [-4.615, 9.77, -2.204], [0.0, 7.105, -2.204], [-3.077, 7.105, -2.204], [1.538, 4.441, -2.204], [-1.538, 4.441, -2.204], [-3.077, 12.434, -0.317], [0.0, 1.776, -0.317], [-1.538, 9.77, -0.317], [-4.615, 9.77, -0.317], [0.0, 7.105, -0.317], [-3.077, 7.105, -0.317], [1.538, 4.441, -0.317], [-1.538, 4.441, -0.317], [-4.615, 7.993, 0.307], [-3.077, 10.658, 0.307], [-3.077, 5.329, 0.307], [-1.538, 7.993, 0.307], [-1.538, 2.664, 0.307], [0.0, 5.329, 0.307], [0.0, 0.0, 0.307], [1.538, 2.664, 0.307], [-4.615, 7.993, 2.2], [-3.077, 10.658, 2.2], [-3.077, 5.329, 2.2], [-1.538, 7.993, 2.2], [-1.538, 2.664, 2.2], [0.0, 5.329, 2.2], [0.0, 0.0, 2.2], [1.538, 2.664, 2.2], [-3.077, 12.434, 2.831], [0.0, 1.776, 2.831], [-1.538, 9.77, 2.831], [-4.615, 9.77, 2.831], [0.0, 7.105, 2.831], [-3.077, 7.105, 2.831], [1.538, 4.441, 2.831], [-1.538, 4.441, 2.831], [-3.074, 12.436, 4.722], [-0.004, 1.771, 4.714], [-1.544, 9.772, 4.708], [-4.614, 9.768, 4.724], [0.0, 7.095, 4.707], [-3.078, 7.11, 4.718], [1.541, 4.433, 4.716], [-1.545, 4.444, 4.712], [-1.542, 11.543, 5.357], [1.54, 0.889, 5.348], [-0.013, 8.87, 5.313], [-3.067, 8.887, 5.366], [1.544, 6.202, 5.342], [-1.54, 6.229, 5.357], [3.081, 3.555, 5.376], [-0.014, 3.547, 5.326], [-0.01, 8.855, 7.173], [-0.026, 3.547, 7.194], [1.542, 6.193, 7.224], [1.543, 0.888, 7.229], [-1.541, 11.532, 7.25], [-1.546, 6.228, 7.25], [-3.064, 8.892, 7.264], [3.078, 3.547, 7.282], [1.526, 7.962, 7.772], [-4.604, 7.971, 7.782], [-0.015, 5.321, 7.815], [1.504, 2.67, 7.822], [-6.134, 10.639, 7.875], [-3.08, 10.668, 7.917], [-1.543, 2.666, 7.948], [-1.538, 8.002, 7.963], [0.204, 10.209, 9.557], [-3.265, 5.567, 9.589], [0.131, 5.04, 9.648], [1.32, 3.014, 9.649], [-5.797, 10.592, 9.728], [-3.383, 10.743, 9.82], [3.092, 5.427, 9.915], [-1.382, 8.183, 9.938], [2.991, 2.227, 11.002], [-1.698, 4.857, 11.148], [0.272, 6.803, 11.151], [-1.421, 10.295, 11.206], [0.156, 1.725, 11.256], [-3.53, 8.72, 11.311], [0.765, 8.976, 12.797], [2.658, 5.321, 12.729], [-1.601, 7.646, 12.808], [-1.198, 12.516, 12.851], [0.466, 4.039, 12.828], [-3.611, 11.129, 12.908], [2.658, 2.897, 13.993], [-1.695, 5.121, 13.994], [0.561, 6.512, 13.992], [0.309, 1.654, 14.033], [-1.428, 10.067, 14.05], [-3.703, 8.706, 14.11], [2.786, 5.385, 15.503], [0.754, 8.932, 15.513], [-1.298, 12.512, 15.542], [0.483, 4.056, 15.396], [-1.551, 7.601, 15.434], [-3.594, 11.186, 15.48], [0.354, 1.612, 16.788], [-1.695, 5.163, 16.777], [-3.741, 8.734, 16.854], [2.661, 2.966, 16.826], [0.63, 6.489, 16.778], [-1.41, 10.048, 16.799], [0.508, 4.052, 18.338], [-1.563, 7.607, 18.329], [-3.62, 11.176, 18.379], [2.798, 5.382, 18.186], [0.759, 8.947, 18.208], [-1.316, 12.503, 18.221]]}}], "notes_on_the_results": {"notes": ["the search could add or remove atoms at the chemical potentials given, as if from a reservoir, and the interface energy includes what that gained; had the two crystals been their only source, with pure elements left over, the same cells would give 2.11 J/m², or less if those elements reacted in turn"]}, "run_times": ["structure search with the learned potential PET-MAD, 3 runs (75 to 239 atoms): 431 to 1,119 s each on 16 vCPUs (AMD EPYC).", "r²SCAN relaxation in our DFT code, 3 runs (75 to 239 atoms): 127 to 722 s each on 16 vCPUs (AMD EPYC, Intel Xeon).", "r²SCAN single point in our DFT code (75 atoms): 189 s on 16 vCPUs (AMD EPYC).", "r²SCAN single point in our DFT code, 2 runs (190 to 239 atoms): 175 to 292 s each on 16 vCPUs (AMD EPYC)."]}